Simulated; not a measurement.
{"formula": "SnGe", "space_group": "P6_3mc", "property": "optical response and colour of a metal", "method": {"name": "r²SCAN", "program": "dft", "known_error": "In our tests on 21 metals, its reflectance near 633 nm missed the measured one by 4 percentage points in the median, but by 19 to 28 in copper, TiN and AuAl₂, and in an earlier test by 38 in VN."}, "notes": ["The spectrum is that of independent particles, without local fields or spin–orbit coupling. The free electrons' damping isn't calculated, but taken as 0.1 eV. The transitions between bands are smeared by 0.1 eV, and their lifetimes, which would smooth peaks and dips, are left out.", "A reflectance is a flat surface's at normal incidence, and the colour is that of its mirror reflection in daylight. They and ε are means over polarisations. The film is free-standing and has that mean ε, and the sunlight is AM1.5G. The sphere is far smaller than the wavelength, and a value for a range is a mean over photon energy.", "The remaining notes are on the crystal's structure and ground state.", "r²SCAN puts grey tin, the reference for Sn, about 0.1 eV per atom too far below white tin, the metal (against the real difference in Mehl et al., arXiv:2010.07168). So a metal's formation energy can be about 0.1 eV too high for each Sn atom, as our fit to measured intermetallics also finds, with a wide scatter. That changes its energy above the hull only where elemental Sn is a competing phase."], "caution": "Some of these results are doubtful; see the notes after them.", "structure": {"cell": {"a": 4.318, "c": 7.121}, "sites": [["Sn", "2b", "1/3", "2/3", 0], ["Ge", "2b", "1/3", "2/3", 0.3742]], "relaxed_in": "r²SCAN", "starting_structure": "a calculated one from the Alexandria database"}, "values": {"unscreened_plasma_energy_of_free_electrons_eV": null, "polarisation_of_plasmon_and_onset": "none, as they are those of the mean ε", "lowest_plasmon_eV": null, "interband_onset_eV": null, "reflectance_percent": {"450 nm": 53, "550 nm": 47, "633 nm": 44, "650 nm": 44}, "permittivity_at_633_nm": {"ε1": 21, "ε2": 11}, "interband_ε2": {"0.5 eV": 2.7, "0.75 eV": 3.0, "1 eV": 3.1, "1.25 eV": 3.5, "1.5 eV": 7.6, "2 eV": 11, "3 eV": 33, "5 eV": 11}, "colour_CIELAB": {"L*": 74, "a*": 0, "b*": -6, "C*": 6}, "sunlight_absorbed_by_an_opaque_piece_percent": 55, "daylight_through_a_10_nm_film_percent": 23, "width_of_hyperbolic_range_eV": 0.0, "absorption_of_a_small_sphere_in_water_um2_per_um3": {"400 to 700 nm": 5.3, "700 to 1350 nm": 1.4}, "mean_interband_ε2_from_800_to_2500_nm": 3.8}, "ground_state": {"method": "r²SCAN", "program": "dft", "energy_above_hull_meV_per_atom": 46, "magnetic_order": "none"}, "notes_on_the_results": {"notes": ["In this method it is a semimetal, whose few free carriers depend on how the Fermi level is smeared. Their plasma energy comes out about 0.4 eV (0.5 across c and 0.2 along c), which is too rough to count as a value, and the plasmon gets none either.", "Up to 8 eV, the mean ε₂ of the transitions between bands has a local peak of 33 at 3.0 eV. It is already over 1 at 0.3 eV, the lowest energy that is looked at, so no onset is given.", "At 633 nm, depending on the polarisation, it reflects 43% across c and 48% along c, a contrast of 5 points.", "The absorption of a small sphere of it in water has no strong, clear peak between 0.5 and 5 eV, but rises to 44 μm² per μm³ by 5 eV. The sphere's plasmon needs ε₁ near −3.5 and a small ε₂.", "From 3.13 eV to 3.59 eV, ε₁ is negative for one polarisation and positive for another, and that is the widest of several such stretches. But to count as hyperbolic it has to be larger in size than ε₂ in both, and no such range is 0.05 eV wide. Within that stretch it comes nearest at 3.48 eV, where ε is 1.3 + 20i across c and −8.9 + 17i along c.", "The remaining notes are on the crystal's structure and ground state.", "Another structure of this formula, one built by analogy with a form of GeSi, in space group F-43m, lies 16 meV per atom below the crystal.", "The ground state's bands, in r²SCAN, touch or overlap only slightly, and that functional can close a real gap."]}, "run_times": {"this_property": ["r²SCAN single point with independent-particle optics (4 atoms, 600 k-points, 32 empty bands): 18 min on 4 vCPUs (AMD EPYC)."]}}